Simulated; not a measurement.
{"formula": "Cs2MgCd2Te4", "space_group": "C2/m", "property": "orbital make-up of the electronic states", "method": {"name": "r²SCAN+rVV10, with Löwdin's projections of the states", "program": "our DFT code", "known_error": "In our tests on 61 crystals, our DFT code and VASP agreed within 0.05 eV on a centre and 1 point on a share nine times in ten, but another choice of orbitals often changes a share by 10 to 60% of itself, and typically moves a centre by 0.1 eV, or by 0.3 for an early metal's d and 0.7 for a metal's p."}, "notes": ["Our DFT code projects the states on free atoms' orbitals, made orthogonal by Löwdin's method, and our own script averages over energy, so counts and shares are approximate.", "A shell's centre is the mean energy of the middle 80% of its filled states, over all its element's atoms, and its marks are the means around their 10% and 90% points. Its count includes its share of the bonds, so a formally empty shell has one too.", "In our tests against measurement (in arXiv:1505.05245 and arXiv:2007.11150), r²SCAN put the d states of Zn and Cd 1.6 to 3.2 eV too high.", "Energies are from the valence-band top, and states are counted down to −17 eV. A shell may have gaps between its marks, so its centre is a mean and needn't be a level. Weight in a distant band can pull a mark far out, and the centre too.", "The shares of the highest filled and the lowest empty state are means over any states that are degenerate with them. Those within 0.3 eV can differ, since a flatter band nearby can outweigh that state.", "The empty d shell of Cs isn't projected on, so the other atoms' shares take in part of that weight.", "These states are calculated without spin–orbit coupling, which would split Cs 5p and Te 5p.", "The remaining notes are on the crystal's structure and ground state.", "The gap in r²SCAN+rVV10 is typically 20 to 30% too narrow, by our tests.", "With spin–orbit coupling a gap in r²SCAN+rVV10 is usually too narrow, so it needn't be nearer the real one than the gap without."], "caution": "Some of these results are doubtful; see the notes after them.", "values": {"filled_shells": {"Cs 5p": {"electrons_per_atom": 6.0, "centre_eV": -8.63, "lower_mark_eV": -8.9, "upper_mark_eV": -8.3}, "Cd 4d": {"electrons_per_atom": 10.0, "centre_eV": -8.37, "lower_mark_eV": -8.8, "upper_mark_eV": -8.1}, "Te 5s": {"electrons_per_atom": 1.9, "centre_eV": -10.34, "lower_mark_eV": -11.0, "upper_mark_eV": -7.4}, "Te 5p": {"electrons_per_atom": 5.2, "centre_eV": -1.64, "lower_mark_eV": -3.7, "upper_mark_eV": -0.4}}, "shares_within_0.3_eV_of_the_valence_band_top_percent": {"Te 5p": 95, "Cd 4d": 1, "the rest": 4}, "shares_within_0.3_eV_of_the_conduction_band_bottom_percent": {"Te 5p": 20, "Te 5s": 3, "the rest": 77}, "shares_of_the_highest_filled_state_percent": {"Te 5p": 96, "Cd 4d": 1, "the rest": 3}, "shares_of_the_lowest_empty_state_percent": {"Te 5p": 15, "Te 5s": 4, "the rest": 81}}, "structure": {"cell": {"a": 17.427, "b": 4.454, "c": 8.757, "beta": 107.32}, "sites": [["Cs", "4i", 0.1239, 0, 0.552], ["Mg", "2a", 0, 0, 0], ["Cd", "4i", 0.3298, 0, 0.0251], ["Te", "4i", 0.2047, 0, 0.1879], ["Te", "4i", 0.4882, 0, 0.2182]], "relaxed_in": "r²SCAN+rVV10", "starting_structure": "a calculated one from the Alexandria database"}, "ground_state": {"method": "r²SCAN+rVV10", "program": "our DFT code", "energy_above_hull_meV_per_atom": 38, "magnetic_order": "none"}, "notes_on_the_results": {"notes": ["The highest energy at which Cs 5p holds most of the states is −8.58 eV, with no empty range between that and the next filled states.", "The rest of the states lies in shells that aren't named, such as most elements' outer s, or in no orbital, as between the atoms. At the conduction-band bottom it is so large that the named shells are a poor description. Most metals' empty p shells aren't projected on, so their neighbours' counts and shares take in part of that weight."]}, "run_times": {"this_property": ["Our DFT code, r²SCAN+rVV10 single point with density of states (9 atoms, 108 k-points, 1,183-point k-mesh for the density of states): 69 s on 16 vCPUs (Intel Xeon)."]}}